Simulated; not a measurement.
{"formula": "ReCl3", "space_group": "R-3m", "property": "relaxed structure and ground state", "method": {"name": "vdW-DF3-opt2", "program": "VASP 6.6.1", "in_general": "The crystal is relaxed with density functional theory in VASP, a plane-wave PAW code, using vdW-DF3-opt2, a nonlocal van der Waals functional, with spin. DFT starts from a learned potential's guess (PET-MAD or PET-OMat) where that lies near the starting structure, and from the starting structure too where the guess goes far. A few collinear magnetic orders are tried wherever a moment survives, and the relaxation keeps the starting symmetry unless such an order lowers it. All this is at 0 K, for perfectly ordered crystals, without zero-point energy, spin–orbit coupling or a Hubbard U. VASP gives the energies, forces and stresses, and our own optimiser moves the atoms and the cell, with the stress corrected for the finite cutoff."}, "values": {"volume_Å3_per_atom": 25.28, "density_g_per_cm3": 4.8, "formation_energy_eV_per_atom": -0.853, "band_gap_eV": 0.88, "least_direct_gap_eV": 0.92, "magnetic_order": "none"}, "structure": {"cell": {"a": 10.206, "c": 20.182}, "sites": [["Re", "18h", 0.0794, 0.9206, 0.2737], ["Cl", "18h", 0.1056, 0.8944, 0.1641], ["Cl", "18h", 0.1055, 0.8945, 0.3894], ["Cl", "18h", 0.1573, 0.8427, 0.7238]], "relaxed_in": "vdW-DF3-opt2", "starting_structure": "a measured one from the Crystallography Open Database", "before_relaxation": {"space_group": "R-3m", "cell": {"a": 10.33, "c": 20.36}, "sites": [["Re", "18h", 0.0803, 0.9197, 0.2738], ["Cl", "18h", 0.0957, 0.9043, 0.1622], ["Cl", "18h", 0.1041, 0.8959, 0.3898], ["Cl", "18h", 0.1585, 0.8415, 0.7213]]}}, "measured": ["Measured at an unlisted temperature: a = 10.330 Å and c = 20.360 Å (Cotton and Mague, Inorganic Chemistry 3, 1402, 1964; COD 4343759). The relaxed volume is 3.2% smaller. In the measured cell, the relaxed fractional coordinates put every atom within 0.19 Å of its measured place."], "notes_on_the_results": {"notes": ["Relaxed ReCl₃: space group R-3m, 24 atoms in the primitive cell, 25.28 Å³ per atom, 4.80 g/cm³", "Neighbours: Re has 5 Cl at 2.26 to 2.63 Å and 2 Re at 2.43 Å. Cl1 has 1 Re at 2.26 Å. Cl2 has 2 Re at 2.38 and 2.63 Å (103° apart). Cl3 has 2 Re at 2.41 Å (61° apart).", "The strongest bonds, judged by their lengths, form layers, and the shortest contact between those is Cl–Cl at 3.47 Å.", "DFT ends in this structure both from the starting structure and from a learned potential's guess.", "Formation energy: −0.853 eV per atom, from hcp Re (space group P6_3/mmc) and Cl₂ molecules.", "Magnetism: no moments. No lower state came from starting with parallel or opposed spins.", "Band gap (vdW-DF3-opt2): 0.88 eV, indirect, from a point near k = (0.33, 0.33, 0.33) to the zone-boundary point k = (0, 0, 1.5). The least direct gap is 0.92 eV, at a point near k = (0.22, 0.56, 0.44). Here k is in the reciprocal axes of the conventional cell."]}, "run_times": {"this_calculation": ["VASP, vdW-DF3-opt2 single point, 6 runs (24 atoms): from 53 s (3×3×3 k-mesh, light settings) to 2.9 min (3×3×3 k-mesh, spin-polarised, light settings) on 32 vCPUs, summing to 11 min.", "The learned potential PET-OMat, finite-difference Hessian to precondition DFT's relaxation, 4 runs (24 atoms): 9 to 11 s each on 4 vCPUs (AMD EPYC), summing to 41 s.", "VASP, vdW-DF3-opt2 relaxation, 4 runs (24 atoms): from 3.5 min (3×3×3 k-mesh, 3 steps) to 7.8 min (9 k-points, 8 steps) on 32 vCPUs (AMD EPYC), summing to 24 min.", "VASP, vdW-DF3-opt2 single point with band energies (24 atoms, 50 k-points, bands at 101 k-points): 5.0 min on 32 vCPUs (AMD EPYC).", "Together these used 21 vCPU-hours."]}}